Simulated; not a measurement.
{"formula": "Li3LuSb2", "space_group": "P-3m1", "property": "effective masses", "method": {"name": "r²SCAN without spin–orbit coupling or phonons, as the bare bands' conductivity masses, averaged over each edge's carriers at 300 K", "program": "The DFT code and BoltzTraP2 26.3.1", "known_error": "Our tests don't cover masses that fail their checks, or that are from a gap under 0.1 eV."}, "notes": ["Carrier masses, by BoltzTraP2 on the DFT code's bands in r²SCAN without spin–orbit coupling, whose gap is 0.05 eV. They are averaged over the carriers in all of a band edge's valleys at 300 K, with one relaxation time. The figures in these notes are only a guide, and aren't given as values."], "caution": "Some of these results are doubtful; see the notes after them.", "values": {"electron_mass_mₑ": null, "hole_mass_mₑ": null}, "structure": {"cell": {"a": 4.496, "c": 7.077}, "sites": [["Li", "1a", 0, 0, 0], ["Li", "2d", "1/3", "2/3", 0.1489], ["Lu", "1b", 0, 0, 0.5], ["Sb", "2d", "1/3", "2/3", 0.7437]], "relaxed_in": "r²SCAN", "starting_structure": "a calculated one, made by putting other elements into a structure from the Materials Project or the Crystallography Open Database and relaxing it with the learned potential PET-OMat"}, "ground_state": {"method": "r²SCAN", "program": "dft", "energy_above_hull_meV_per_atom": 0, "magnetic_order": "none"}, "notes_on_the_results": {"notes": ["Electrons, whose edge lies at L: 0.30 mₑ in the ab plane and 0.54 along c, with a harmonic mean of 0.35. Their density-of-states mass, with all bands and valleys, is 1.04 mₑ. At the edge's own wavevector, the next band lies 1.90 eV higher. Among the states within 0.1 eV of the edge, that vertical distance falls to about 1.57 eV.", "Holes, whose edge lies at Γ: 0.65 mₑ in the ab plane and 0.10 along c, with a harmonic mean of 0.23. Their density-of-states mass, with all bands and valleys, is 0.34 mₑ. At the edge's own wavevector, the next band lies 0.47 eV lower. Among the states within 0.1 eV of the edge, that vertical distance falls to about 0.39 eV.", "With a gap under 0.1 eV the masses are unsure, since a slight error in the levels could close it, or change a light mass greatly.", "The remaining notes are on the crystal's structure and ground state.", "In r²SCAN, a gap as narrow as this crystal's is often half the real one, or less."]}, "run_times": {"this_property": ["r²SCAN single point with band energies, 4 runs (6 atoms, 450 k-points): from 11 s (bands at 54 k-points) to 28 s (bands at 256 k-points) on 4 vCPUs (Intel Xeon), summing to 86 s.", "r²SCAN single point with band energies, 2 runs (6 atoms, 450 k-points, bands at 320 k-points): 6 to 9 s each on 16 vCPUs (Intel Xeon).", "BoltzTraP2, band interpolation and Boltzmann transport (6 atoms, 4 bands, 763 irreducible k-points): 28 s on 4 vCPUs (Intel Xeon).", "Together these used 12 vCPU-minutes."]}}